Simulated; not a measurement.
{"formula": "FeSi4As4", "space_group": "P1", "property": "point defect", "of": {"defect": "As vacancy", "site": ["As", "1a", 0.1617, 0.0223, 0.3142]}, "method": {"name": "r²SCAN supercell at one k-point, searched from several starting structures in PBEsol, corrected for its size, and set against HSE06's band edges", "program": "VASP 6.6.1, with our DFT code for the band edges and the permittivity, and pydefect 0.10.1 for the correction"}, "notes": ["The remaining notes are on the crystal's structure and ground state.", "r²SCAN puts the magnetic metals Cr, Fe and Co too low in energy beside many of their compounds, so one that has been made can seem unstable, most of all where that element is among its competing phases.", "The gap in r²SCAN is typically 20 to 30% too narrow, by our tests."], "caution": "Some of these results are doubtful; see the notes after them.", "values": {"host_band_gap_eV": 1.75, "stable_charges": [1, 0, -1, -3], "further_charges_may_be_stable": true, "transition_levels": [{"charges": "+1/0", "above_valence_band_eV": 0.73, "below_conduction_band_eV": 1.01}, {"charges": "0/-1", "above_valence_band_eV": 0.99, "below_conduction_band_eV": 0.76}, {"charges": "-1/-3", "above_valence_band_eV": 1.37, "below_conduction_band_eV": 0.38}], "formation_energy_with_fermi_level_at_valence_band_top_eV": {"+1": 1.69, "0": 2.42, "-1": 3.41, "-2": 4.83, "-3": 6.15}, "formation_energy_with_fermi_level_in_mid_gap_eV": 2.42, "growth_for_these_energies": {"favours_the_defect": "most", "chemical_potentials_from_elements_at_0_K_eV": {"As": -0.09}, "in_equilibrium_with": ["the phases into which the crystal would decompose, in its place", "solid SiAs₂ from the Materials Project", "solid SiAs (structure by analogy)"]}, "opposite_growth": {"chemical_potentials_from_elements_at_0_K_eV": {"As": -0.04}, "in_equilibrium_with": ["the phases into which the crystal would decompose, in its place", "solid SiAs₂ from the Materials Project", "solid FeSi₂ from the Materials Project", "solid FeAs₂ from the Materials Project"], "adds_to_formation_energy_eV": 0.05}, "unpaired_electrons": {"+1": 0, "0": 1, "-1": 0, "-3": 0}, "capture_of_a_carrier": {"charge_before": -1, "captures": "hole", "zero_phonon_line_eV": 0.99, "relaxation_energy_eV": 0.15, "mean_phonon_energy_meV": 33, "huang_rhys_factor": 4.6, "classical_barrier_to_nonradiative_capture_eV": 1.17, "emission_peak_if_radiative_eV": 0.84, "emission_width_at_300_K_eV": 0.22}}, "structure": {"cell": {"a": 5.073, "b": 5.781, "c": 6.3, "alpha": 85.16, "beta": 68.42, "gamma": 70.17}, "sites": [["Fe", "1a", 0, 0, 0], ["Si", "1a", 0.2402, 0.3536, 0.4351], ["Si", "1a", 0.3345, 0.6206, 0.8926], ["Si", "1a", 0.6936, 0.7943, 0.2132], ["Si", "1a", 0.8551, 0.98, 0.7082], ["As", "1a", 0.1617, 0.0223, 0.3142], ["As", "1a", 0.3335, 0.2321, 0.7744], ["As", "1a", 0.6372, 0.4163, 0.1194], ["As", "1a", 0.7621, 0.6573, 0.5694]], "relaxed_in": "r²SCAN", "starting_structure": "a calculated one from the Alexandria database"}, "ground_state": {"method": "r²SCAN", "program": "our DFT code", "energy_above_hull_meV_per_atom": 82, "magnetic_order": "none"}, "notes_on_the_results": {"notes": ["Charges from +3 to −3 were calculated, in a supercell of 54 atoms whose images lie 9.8 Å apart. There, at one mean-value k-point, away from Γ, VASP relaxed 24 defect structures with PBEsol, and then, with r²SCAN, the best at each charge that the defect held. A relaxation stops, often at its first step in the second functional, once it is predicted to gain under 4 meV more in the first or 8 meV in the second, and that gain is counted. One that runs out of steps may have up to 50 meV left. The size correction (after Kumagai and Oba) uses a static permittivity of 18 to 21 by axis. Of three sites it is on the one that is lowest at a charge of +1, by 0.11 and 0.33 eV in PBEsol. Its other charges were started only there, and on another site its levels may differ. Of the four sites that As has, only three were calculated.", "Aligned by the mean electrostatic potential, HSE06's valence-band top lies 0.50 eV below r²SCAN's, and its conduction-band bottom 0.06 eV above r²SCAN's, whose gap is 1.18 eV with the supercell's settings. Unless it is said below, a deep level stays put while those edges move, so its depth changes by that edge's shift.", "The level (−1/−3) takes more than one electron at once, but there the charge −2 lies 0.05 eV higher, so near that a negative U isn't shown.", "At a charge of +1, its 3 nearest Si (at first 2.32 to 2.44 Å away) move by up to 0.2 Å outwards and 0.5 Å inwards, and its nearest Fe (at first 2.43 Å away) moves about 0.1 Å outwards. At a charge of 0, with one unpaired electron and 78% of the atoms' spin on two Fe, its 3 nearest Si (at first 2.32 to 2.44 Å away) move by up to 0.6 Å inwards, and its nearest Fe (at first 2.43 Å away) moves about 0.15 Å outwards, and two Si have formed a bond of 2.66 Å. At a charge of −1, its 3 nearest Si (at first 2.32 to 2.44 Å away) move by up to 0.8 Å inwards, and its nearest Fe (at first 2.43 Å away) moves about 0.15 Å outwards, and 3 atoms have between them formed 2 Si–Si bonds of 2.48 to 2.63 Å. At a charge of −3, one Si atom nearby moves 2.4 Å, into the empty site, and then has 1 Fe at 2.26 Å and 2 Si at 2.39 Å.", "These energies put the crystal 82 meV per atom above its competing phases of other formulas, so it is taken as level with them, which narrows the chemical potentials' range or fixes them.", "At a charge of −1 the defect can capture a hole from the valence-band top, which frees 0.99 eV. The atoms then move, by 1.4 amu^½ Å in mass-weighted distance, and give 0.15 eV to phonons, so the emission peaks at 0.84 eV. By the forces that set off that motion, the phonons' mean energy is 33 meV, and so the Huang–Rhys factor is 4.6. That makes the band 0.16 eV wide at half its height in the cold, and 0.22 eV at 300 K. The two states' parabolas cross 1.2 eV up, which is the classical barrier to capture without light. Any error in HSE06's gap passes into these energies. Stiff modes rule the phonons' mean energy, so the Huang–Rhys factor is a lower bound. In our tests in GaN, this method's emission peaks were 0.15 to 0.9 eV too low.", "A separate search, for the crystal's doping limits, found this defect lower, with a formation energy at the valence-band top of 1.33 eV at a charge of +3, though perhaps on another site. So a stable charge or a level may be missing or wrong here.", "No growth is in equilibrium with so unstable a crystal. Its own atoms' chemical potentials are on average 0.08 eV higher than those that are used, and one element's may be many times that, which would shift the formation energies, but not the levels.", "At a charge of −3 it has in effect become Si on As's site beside a vacancy of Si. No barrier to that change was calculated, so a plain vacancy may persist, with other levels. Only the nearest neighbours are listed, so longer bonds may be left out. HSE06 may make the gap of a non-magnetic compound of Fe far too wide, as it does pyrite's by over 1 eV, so levels may lie nearer one edge or both than is given. The edges' error also passes into the formation energies of charged states, and of those with a shallow or localised carrier."], "on_the_method": {"known_error": "This sort of defect wasn't checked systematically, but donors' levels deeper than 0.1 eV were 0.4 eV from measured ones on average, and anion vacancies' 0.6 eV; formation energies were 0.5 eV off for Schottky and Frenkel pairs, nearly all in halides, and a like calculation of neutral oxygen vacancies was 0.8 eV off."}}, "run_times": {"this_property": ["Our DFT code, r²SCAN single point (9 atoms, 75 k-points): 14 s on 4 vCPUs (AMD EPYC).", "Our DFT code, HSE06 single point with band energies (9 atoms, 120 k-points, bands at 8 k-points): 4.3 min on 16 vCPUs (AMD EPYC).", "Our DFT code, r²SCAN single point with band energies (9 atoms, 150 k-points, bands at 4 k-points): 14 s on 4 vCPUs (AMD EPYC).", "Our DFT code, r²SCAN DFPT Γ-point phonons, permittivity and Born charges with their ground state (9 atoms, 150 k-points, further k-points of its own for the field's response): 55 s on 16 vCPUs (AMD EPYC).", "pydefect, finite-size charge corrections, 27 runs: 2 to 3 s each on 4 vCPUs, summing to 55 s.", "Its runs, timed or not, include those on the perfect crystal, and any on an element, but not those behind its hull of competing phases."]}}